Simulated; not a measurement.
{"formula": "InRuO4", "space_group": "P2/c", "property": "relaxed structure and formation energy", "method": {"name": "r²SCAN", "program": "dft", "known_error": "On oxides and halides in our tests, it missed measured formation enthalpies by 0.07 eV per atom and volumes by 1% on average. Its competing phases and elements may have used any of our builds. Put on one zero, their energies agreed within 0.13 meV per atom in nine of ten, but about one magnetic run in fifty ended in another state."}, "notes": ["A learned potential took the relaxation's first steps, and DFT finished it. No distortion of lower symmetry was looked for, except any that an order of spins or orbitals brings, so the crystal may be unstable against one.", "The hull is built from a list of measured and predicted phases of these elements, in the same method. Most of those were relaxed by a learned potential and then loosely by DFT, which in a few left the potential's cell as it was.", "In our tests the cohesive energies of 22 transition metals missed by 0.4 eV per atom on average, and a compound carries its elements' errors in proportion.", "A label such as O1 counts that element's sites, in the structure's order.", "The formation energy is relative to tetragonal In, hcp Ru and O₂ molecules.", "Our list of phases has no other structure of this formula, so none was compared.", "The calculation leaves out spin–orbit coupling, which is strong on Ru, and can change or remove the moments, and with them the order and any gap.", "r²SCAN can choose the wrong magnetic order, or give one to a crystal that really has none."], "caution": "Some of these results are doubtful; see the notes after them.", "values": {"formation_energy_eV_per_atom": -1.374, "energy_above_hull_meV_per_atom": 0, "cohesive_energy_eV_per_atom": 4.72, "band_gap_eV": 0.91, "gap_is_direct": false, "least_direct_gap_eV": 0.98, "density_g_per_cm3": 6.65, "volume_Å3_per_atom": 11.64, "magnetic_order": "antiferromagnetic", "kind_of_order_is_decided_in_this_method": true, "net_moment_μB_per_formula_unit": 0.0, "dimensions_of_bonding": 3, "is_polar": false, "nearest_neighbours_Å": {"Ru–O": 1.88, "In–O": 2.13}, "neighbours": {"In": "6 O (2 at 2.13, 2 at 2.14 and 2 at 2.22 Å) [InO₆ octahedron, angles 80 to 105°]", "Ru": "6 O (2 at 1.88, 2 at 1.96 and 2 at 2.02 Å) [RuO₆ octahedron, angles 76 to 96°]", "O1": "1 Ru at 1.88 Å and 2 In at 2.13 and 2.22 Å", "O2": "2 Ru at 1.96 and 2.02 Å and 1 In at 2.14 Å"}, "shortest_distances_of_other_pairs_Å": {"Ru–Ru": 3.14, "In–In": 3.27, "In–Ru": 3.56}, "lowest_mixture_of_other_formulas": [{"formula": "Ru2O5", "space_group": "C2/c", "share_of_atoms": 0.583, "formation_energy_eV_per_atom": -1.031, "structure_is_from": "Alexandria"}, {"formula": "In2O3", "space_group": "Ia-3", "share_of_atoms": 0.417, "formation_energy_eV_per_atom": -1.851, "structure_is_from": "the Materials Project"}], "energy_above_that_mixture_meV_per_atom": -2}, "structure": {"cell": {"a": 4.688, "b": 5.74, "c": 5.197, "beta": 92.83}, "sites": [["In", "2e", 0, 0.1725, 0.25], ["Ru", "2f", 0.5, 0.6535, 0.25], ["O", "4g", 0.2465, 0.1241, 0.6017], ["O", "4g", 0.2838, 0.3986, 0.0581]], "relaxed_in": "r²SCAN", "before_relaxation": {"source": "a calculated one from the Open Quantum Materials Database", "space_group": "P2/c", "cell": {"a": 4.747, "b": 5.75, "c": 5.203, "beta": 92.8}, "sites": [["In", "2e", 0, 0.1762, 0.25], ["Ru", "2f", 0.5, 0.6549, 0.25], ["O", "4g", 0.2445, 0.1218, 0.6029], ["O", "4g", 0.2819, 0.4011, 0.0575]]}}, "notes_on_the_results": {"notes": ["Through its 6 O, In shares edges with 2 In, and corners with 8 Ru. Through its 6 O, Ru shares edges with 2 Ru, and corners with 8 In.", "The band gap is indirect, from the zone-boundary point k = (0.5, 0.5, −0.5) to a point near k = (0.36, 0, −0.36). The least direct gap lies at a point near k = (0.43, 0.48, −0.4). Here k is in the reciprocal axes of the conventional cell.", "Without a U, the gap in r²SCAN of a compound with moments on an open d shell can be several times too narrow."]}, "run_times": {"relaxation_and_ground_state": ["The learned potential PET-MAD, first guess at the structure, which DFT may not use (12 atoms): 9 s on 4 vCPUs (AMD EPYC).", "r²SCAN single point, 8 runs (12 atoms): from 9 s (150 k-points, light settings) to 21 s (150 k-points, spin-polarised, light settings) on 4 vCPUs (AMD EPYC), summing to 2.1 min.", "r²SCAN single point, 15 runs (spin-polarised): from 9 s (24 atoms, 72 k-points, light settings) to 20 s (12 atoms, 280 k-points) on 16 vCPUs (AMD EPYC), summing to 3.0 min.", "r²SCAN relaxation, 3 runs (spin-polarised): from 14 s (12 atoms, 144 k-points, 7 steps) to 18 s (12 atoms, 150 k-points, 6 steps) on 16 vCPUs (AMD EPYC), summing to 49 s.", "r²SCAN single point with band energies, 3 runs (12 atoms, 280 k-points, spin-polarised): from 16 s (bands at 25 k-points) to 36 s (bands at 261 k-points) on 16 vCPUs (AMD EPYC), summing to 73 s.", "Together these used 90 vCPU-minutes."]}}